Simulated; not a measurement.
{"formula": "NaScV2O7", "space_group": "C2", "property": "effective masses", "method": {"name": "r²SCAN without spin–orbit coupling or phonons, as the bare bands' conductivity masses, averaged over each edge's carriers at 300 K", "program": "The DFT code and BoltzTraP2 26.3.1"}, "notes": ["A carrier's mass is the harmonic mean over directions.", "The distance to the next band is the least at one k-point, among the states within 0.1 eV of the edge.", "Coordinates of k are in the reciprocal axes of the conventional cell.", "The remaining notes are on the crystal's structure and ground state.", "In a chromate or an alkali metal's vanadate, the gap in r²SCAN can be too wide, as four were by 15 to 23% in our tests."], "caution": "Some of these results are doubtful; see the notes after them.", "values": {"electron_mass_mₑ": 3.1, "electron_masses_by_direction_mₑ": {"at 8° from a": 1.8, "at 8° from the normal to the ab plane": 2.9, "along b": 16}, "electron_density_of_states_mass_mₑ": 5.1, "effective_density_of_conduction_states_at_300_K_per_cm3": 2.9e+20, "conduction_bottom_at": "near k = (0.46, 0.01, 0.03)", "distance_to_the_next_conduction_band_eV": 0.04, "hole_mass_mₑ": 9.4, "hole_masses_by_direction_mₑ": {"along b": 7.7, "at 2° from the normal to the bc plane": 8.2, "at 2° from c": 14}, "hole_density_of_states_mass_mₑ": 16, "effective_density_of_valence_states_at_300_K_per_cm3": 1.5e+21, "valence_top_at": "zone-boundary point k = (0, 0, 0.5)", "distance_to_the_next_valence_band_eV": 0.0}, "structure": {"cell": {"a": 7.244, "b": 8.673, "c": 4.872, "beta": 103.15}, "sites": [["Na", "2a", 0, 0, 0], ["Sc", "2a", 0, 0.6136, 0], ["V", "4c", 0.2104, 0.2757, 0.4147], ["O", "2b", 0, 0.2032, 0.5], ["O", "4c", 0.1221, 0.7914, 0.2827], ["O", "4c", 0.1667, 0.4471, 0.2503], ["O", "4c", 0.2283, 0.6444, 0.8054]], "relaxed_in": "r²SCAN", "starting_structure": "a calculated one from the Open Quantum Materials Database"}, "ground_state": {"method": "r²SCAN", "program": "dft", "energy_above_hull_meV_per_atom": 0, "magnetic_order": "none"}, "notes_on_the_results": {"notes": ["HSE06 puts the valence top at zone-boundary point k = (0.5, 0.5, 0), so the holes' masses may differ from these."], "on_the_method": {"known_error": "We have no test on bands as narrow as its electrons' and holes', whose masses depend strongly on the functional, and whose real carriers often hop as small polarons."}}, "run_times": {"this_property": ["r²SCAN single point with band energies, 3 runs (11 atoms, 60 k-points): from 6 s (bands at 1 k-point) to 17 s (bands at 113 k-points) on 4 vCPUs, summing to 38 s.", "r²SCAN single point with band energies, 3 runs (11 atoms, 60 k-points): from 10 s (bands at 288 k-points) to 14 s (bands at 320 k-points) on 16 vCPUs (AMD EPYC), summing to 34 s.", "BoltzTraP2, band interpolation and Boltzmann transport (11 atoms, 7 bands, 407 irreducible k-points): 8 s on 4 vCPUs (AMD EPYC).", "Together these used 12 vCPU-minutes."]}}